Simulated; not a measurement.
{"formula": "Rb4CaCe3S8", "space_group": "R-3m", "property": "Bader charges", "method": {"name": "r²SCAN+rVV10, with Bader's analysis of the density", "program": "our DFT code", "known_error": "In our tests on over 100 crystals, our DFT code's and VASP's mean charges of an element differed by 0.01 e in the median, and by about 0.3 e at most, in perchlorates, where our DFT code's match a calculation with all the electrons."}, "notes": ["A Bader charge is not an oxidation state: in a salt it's usually smaller, and in an alloy it also counts how the atoms share the space.", "Our own script averages the atoms' charges, and gives any maximum of the density on a bond between two like atoms of a non-metal or metalloid to those atoms.", "Electrons between the atoms, as in an electride, count as an atom's unless the density has a maximum there.", "The remaining notes are on the crystal's structure and ground state.", "r²SCAN leaves the 4f electron of trivalent Ce at the Fermi level, which can make an insulator a metal. A partly filled 4f shell has several states in r²SCAN, and a calculation can end in one that is up to 0.1 eV per atom above the lowest.", "r²SCAN+rVV10 can give a metal moments that are too large, or that the real one lacks, and can choose the wrong order."], "caution": "The crystal's structure or ground state is in some doubt; see the notes after the results.", "values": {"mean_charges_e": {"Rb": 0.8, "Ca": 1.53, "Ce": 1.95, "S": -1.32}, "mean_basin_volumes_Å3": {"Rb": 28.0, "Ca": 13.8, "Ce": 19.8, "S": 34.3}}, "structure": {"cell": {"a": 8.363, "c": 22.752}, "sites": [["Rb", "3a", 0, 0, 0], ["Rb", "9e", 0.5, 0, 0], ["Ca", "3b", 0, 0, 0.5], ["Ce", "9d", 0.5, 0, 0.5], ["S", "6c", 0, 0, 0.2328], ["S", "18h", 0.1635, 0.8365, 0.1014]], "relaxed_in": "r²SCAN+rVV10", "starting_structure": "a calculated one from the Alexandria database"}, "ground_state": {"method": "r²SCAN+rVV10", "program": "our DFT code", "energy_above_hull_meV_per_atom": 0, "magnetic_order": "ferromagnetic", "kind_of_order_is_decided_in_this_method": false}, "notes_on_the_results": {"notes": ["The remaining notes are on the crystal's structure and ground state.", "The magnetic order is undecided, since the lowest states are too close to rank with confidence.", "The ground state's Fermi level lies less than 0.1 eV above a gap of about 1.3 eV, with 2 electrons between them for every 16 atoms, and less than 0.1 eV below a gap of about 0.8 eV, with 1 hole between them for every 16 atoms."]}, "run_times": {"this_property": ["Our DFT code, r²SCAN+rVV10 single point with Bader charges (16 atoms, 8×8×8 k-mesh, spin-polarised): 1.9 min on 16 vCPUs (Intel Xeon)."]}}